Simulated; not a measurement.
{"formula": "VNICl3", "space_group": "P-1", "property": "lattice thermal conductivity", "of": {"temperature_K": 300}, "method": {"name": "the phonons' Boltzmann equation with three-phonon, four-phonon and isotope scattering, and wave-like tunnelling between branches, on forces from r²SCAN+U+rVV10", "program": "The DFT code, phono3py 4.13 and FourPhonon 1.3, with our own scripts for the force constants", "known_error": "In our test of r²SCAN+rVV10 near 300 K on 14 crystals of layers or chains, and none of molecules, it was typically a factor of 1.4 from the measured value, and mostly too high."}, "notes": ["The conductivity is a mean over directions, for the perfect lattice as it is at 0 K, whether or not that survives to this temperature.", "The force constants were fitted to the forces in 142 randomly displaced supercells, with Born charges found by perturbation theory with r²SCAN+U.", "Across weak bonds the value is the least sure: in three layered crystals, other random supercells moved it by 11 to 24%, and the ratio of the best direction to the worst by up to 37%.", "The strongest bonds set the cubic forces' share, which says little of a loosely held atom.", "The carriers' medians are weighted by the heat that each mode carries, and that of the free path needn't be the product of the other two. These medians follow whichever modes still carry the heat, so more scattering can raise them.", "The carriers' speed along a direction is only its part that way, and the figures that name no direction are of the mean.", "Branches are counted from the lowest at each wavevector.", "The phonons' mesh has 693 wavevectors, and a listed mode's share of the heat is that of all its equivalent wavevectors together. The modes nearest Γ also stand for the longer waves that the mesh misses, so their shares, and those of the lowest frequencies, depend on the mesh.", "Tunnelling between branches is in the conductivity, and is left out of the shares of the heat and of the medians.", "An element's sites are numbered in the order in which the structure lists them.", "Wavevectors q are in the reciprocal axes of the conventional cell.", "The values leave out spin–orbit coupling.", "The remaining notes are on the crystal's structure and ground state.", "In our tests on five chlorides and bromides, the gap in r²SCAN with a U was up to 1.5 eV too narrow."], "structure": {"cell": {"a": 5.899, "b": 7.602, "c": 8.253, "alpha": 61.32, "beta": 86.58, "gamma": 73.02}, "sites": [["V", "2i", 0.2421, 0.0322, 0.3502], ["N", "2i", 0.1937, 0.9155, 0.2416], ["I", "2i", 0.2071, 0.6922, 0.1813], ["Cl", "2i", 0.1521, 0.7695, 0.6412], ["Cl", "2i", 0.2829, 0.3297, 0.1091], ["Cl", "2i", 0.3629, 0.1565, 0.5751]], "relaxed_in": "r²SCAN+U+rVV10 (U = 1 eV on V)", "starting_structure": "a measured one from the Crystallography Open Database"}, "values": {"conductivity_W_per_m_K": 1.2, "conductivity_by_axis_W_per_m_K": {"a": 1.4, "b": 1.6, "c": 0.82}, "principal_conductivities_W_per_m_K": [0.61, 1.4, 1.6], "isotopically_pure_conductivity_W_per_m_K": 1.2, "conductivity_in_100_nm_grains_W_per_m_K": 1.0, "conductivity_by_axis_within_one_100_nm_grain_W_per_m_K": {"a": 1.1, "b": 1.4, "c": 0.69}, "frequency_below_which_heat_is_carried_in_100_nm_grains_cm-1": {"50%": 35, "90%": 104}, "percent_of_heat_by_the_lowest_three_branches_in_100_nm_grains": 67, "lattice_thermal_diffusivity_mm2_per_s": 0.87, "isochoric_heat_capacity_MJ_per_m3_K": 1.39, "heat_carriers": {"median_free_path_nm": 14, "median_speed_km_per_s": 1.6, "median_lifetime_ps": 8.1, "percent_of_heat_capacity_that_carries_half_the_heat": 1.8}, "heat_carriers_along_the_best_direction": {"median_speed_km_per_s": 1.4, "median_lifetime_ps": 7.6, "percent_of_heat_capacity_that_carries_half_the_heat": 1.4}, "heat_carriers_along_the_worst_direction": {"median_speed_km_per_s": 0.88, "median_lifetime_ps": 8.7, "percent_of_heat_capacity_that_carries_half_the_heat": 0.78}, "frequency_below_which_heat_is_carried_cm-1": {"50%": 31, "90%": 79}, "percent_of_heat_by_frequency_cm-1": {"0 to 20": 22, "20 to 40": 43, "40 to 60": 16, "60 to 80": 9, "80 to 100": 1, "100 to 120": 2, "120 to 140": 1, "140 to 160": 2, "over 160": 4}, "percent_of_heat_by_branch": {"1": 24, "2": 26, "3": 22, "4": 3, "5": 4, "6": 4, "7 to 36": 16}, "modes_that_carry_the_most_heat": [{"branch": 3, "at": "q = (1/11, 0, 0)", "equivalent_wavevectors": 2, "frequency_cm-1": 17, "speed_km_per_s": 3.1, "lifetime_ps": 47, "percent_of_heat": 2.7}, {"branch": 3, "at": "q = (1/11, 1/9, −2/63)", "equivalent_wavevectors": 2, "frequency_cm-1": 22, "speed_km_per_s": 3.1, "lifetime_ps": 24, "percent_of_heat": 1.5}, {"branch": 1, "at": "q = (1/11, 0, 0)", "equivalent_wavevectors": 2, "frequency_cm-1": 8, "speed_km_per_s": 1.9, "lifetime_ps": 61, "percent_of_heat": 1.3}, {"branch": 3, "at": "q = (0, 1/9, −2/63)", "equivalent_wavevectors": 2, "frequency_cm-1": 21, "speed_km_per_s": 3.3, "lifetime_ps": 18, "percent_of_heat": 1.3}, {"branch": 3, "at": "q = (0, 1/9, 1/9)", "equivalent_wavevectors": 2, "frequency_cm-1": 20, "speed_km_per_s": 3.6, "lifetime_ps": 16, "percent_of_heat": 1.3}, {"branch": 2, "at": "q = (0, 0, 1/7)", "equivalent_wavevectors": 2, "frequency_cm-1": 13, "speed_km_per_s": 2.3, "lifetime_ps": 29, "percent_of_heat": 1.1}, {"branch": 2, "at": "q = (0, 1/9, 1/9)", "equivalent_wavevectors": 2, "frequency_cm-1": 9, "speed_km_per_s": 2.3, "lifetime_ps": 31, "percent_of_heat": 1.0}, {"branch": 3, "at": "q = (1/11, 1/9, 1/9)", "equivalent_wavevectors": 2, "frequency_cm-1": 22, "speed_km_per_s": 3.3, "lifetime_ps": 15, "percent_of_heat": 1.0}], "heat_capacity_weighted_anharmonic_linewidth_percent_of_frequency": 2.5, "cubic_forces_at_classical_thermal_displacements_percent_of_harmonic": 16, "four_phonon_percent_of_heat_carrying_phonons_scattering": 11, "tunnelling_percent_of_conductivity": 9}, "ground_state": {"method": "r²SCAN+U+rVV10", "program": "dft", "energy_above_hull_meV_per_atom": 368, "magnetic_order": "none"}, "notes_on_the_results": {"notes": ["The direction of the lowest principal value lies 2° from the normal to a and b.", "The conductivity would be 12% higher without four-phonon scattering, and 1% lower in the relaxation-time approximation.", "Our own correction for the longest sound waves, which phono3py's mesh samples poorly, gives 9% of the conductivity.", "The grains' walls are taken to scatter every phonon. The conductivity in grains includes 0.11 W/(m K) of tunnelling, which was calculated again with the walls' scattering added to the modes' widths. The values by axis within one grain include tunnelling.", "Tunnelling isn't calculated again for the mean values without four-phonon scattering and with one isotope of each element, but is held at 0.11 W/(m K).", "By the fitted force constants, the lowest optical mode at Γ is 47 cm⁻¹, with 72% of its kinetic energy on I and 15% on Cl (11% on Cl2); and the lowest mode of the waves that double the cell, at q = (0, 0, 1/2), is 20 cm⁻¹, moving the atoms mostly along b, with 43% of its kinetic energy on I, 36% on Cl (12% on Cl3 and 12% on Cl1) and 17% on V. Under 40 cm⁻¹ the fit can be off by tens of cm⁻¹, and can hide a weak instability. A mode can be low because its atoms are heavy, so these shares needn't show which atom is held most loosely.", "A separate calculation of its harmonic spectrum, by frozen waves, found no imaginary mode at its own wavevectors."]}, "run_times": {"this_property": ["Drawing of randomly displaced supercells: 1 s on 4 vCPUs (Intel Xeon).", "r²SCAN+U+rVV10 single point, 146 runs: from 7 s (36 atoms, 6 k-points) to 59 s (60 atoms, 2×2×2 k-mesh) on 16 vCPUs (Intel Xeon), summing to 44 min.", "r²SCAN+U DFPT permittivity and Born charges with their ground state (12 atoms, 60 k-points, further k-points of its own for the field's response): 38 s on 16 vCPUs (Intel Xeon).", "phono3py and FourPhonon, phonon Boltzmann transport with three-phonon scattering and randomly sampled four-phonon processes, after a fit of force constants to given forces (12 atoms, 693 three-phonon q-points): 10 min on 16 vCPUs (AMD EPYC).", "Together these used 15 vCPU-hours."]}}